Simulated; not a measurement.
{"fragment": "SiF3N(CH3)2", "formula": "SiC2H6NF3", "face": "tetragonal MoSi₂(110)", "about": "Part of a network of reactions for the thermal atomic layer deposition of MoSi2 on itself. The slab was cut from the crystal at rev-vdW-DF2's lattice (a = 3.215, c = 7.867 Å), and is 6.8 Å thick, with its lowest 50% of atoms held and Mo and Si outermost. In rev-vdW-DF2 its surface energy is 8% above that of the lowest face that was tried, (112), at chemical potentials midway between those of the film's equilibria with its two neighbouring solids. In rev-vdW-DF2's tests of this slab with Cl, CO and an adatom, a finer k-mesh than the energies' moved an energy of adsorption by up to 0.005 eV (0.2%), a wider cell (where the site was the same) by 0.007 eV (0.3%), and more held layers by 0.04 eV (2.1%), where the percentages are of those energies' mean size. The film is taken to be this form of the crystal, though it may grow in another, or be amorphous.", "method": "Plane-wave PAW DFT. rev-vdW-DF2 made the structures and vibrations, from starts that learned potentials proposed, and r²SCAN+rVV10, optB88-vdW and RPBE are single points on those structures. optB88-vdW is close kin to rev-vdW-DF2, so their agreement shows little, and RPBE has no dispersion, so it binds large fragments too weakly. A star marks what is adsorbed. Each fragment is alone in its cell on a clean face, where a film that grows is crowded and rough. Energies are electronic, with no zero-point energy unless they say so. The slab is Mo28Si56, with its lowest 42 atoms held, in a cell of 1.25 nm² by 25 Å, with a dipole correction. Its k-mesh is 2×2 shifted for structures and 3×3 for energies, which are extrapolated from a Gaussian smearing of 0.2 eV. Each energy had a search for lower electronic states. rev-vdW-DF2's also tested for a magnet, and the other methods have spin only where it found one. Free molecules and solids were relaxed in rev-vdW-DF2 too, in cells and meshes of their own, and each method has one cutoff for them and the slab. Atoms count as bonded within 1.22 times the sum of their covalent radii plus 0.1 Å, and hollows of different stacking aren't told apart. Wavenumbers are with the slab held still, so by the reduced mass the stretch of a bond to one of its atoms is too low, by up to about half where that atom is much the lighter.", "search": "The learned potential PET-MAD relaxed 112 starts, which were made by bringing the free molecule down onto the face, so a form that lies behind a barrier isn't among them. It then tried 96 changes to the lowest. Another learned potential relaxed 144 more starts. DFT relaxed 5 of the proposed structures.", "known_errors": ["Against 9 binding energies of H, O and small molecules on Ru, Rh and Ir, derived from measurements, the mean absolute error was 0.33 eV (29% of the mean size) in rev-vdW-DF2, 0.49 (43%) in r²SCAN+rVV10, 0.33 (29%) in optB88-vdW and 0.29 (25%) in RPBE. In rev-vdW-DF2, all of them were too strong. RPBE's error is mostly that of NH₃ and two alkanes, which it binds too weakly or not at all. In rev-vdW-DF2, 7 differences between them of over 0.2 eV (0.61 on average) were 25% off, and 100% had the right sign. So rev-vdW-DF2 missed our pass mark (0.2 eV and 25%, with differences under 50% off and 85% right in sign). Trends between faces are barely tested. No measured case had a halogen, a precursor or a large ligand, or was on Mo or a compound.", "A random 75 early fragments were searched again, about three times as hard and from another seed. In rev-vdW-DF2 that found a state over 0.1 eV lower (3% of a mean formation energy) in 6 of them, by at most 0.8 eV. The larger ones among them had had about 50 to 65 starts on PET-MAD, where later ones have 112."], "adsorption_energy_eV": {"reaction": "SiF3N(CH3)2(g) → SiF3N(CH3)2*", "rev-vdW-DF2": -0.73, "r²SCAN+rVV10": -0.85, "optB88-vdW": -0.82, "RPBE": 0.4, "range": "1.25 eV, 179% of their mean size (0.12 eV without RPBE)", "signs": "differ, but only by RPBE's"}, "formation_energy_eV": {"reaction": "2 CH4(g) + NH3(g) + SiH4(g) + 3 HF(g) → SiF3N(CH3)2* + 6 H2(g)", "rev-vdW-DF2": -3.31, "r²SCAN+rVV10": -3.5, "optB88-vdW": -3.6, "RPBE": -1.24, "range": "2.36 eV, 81% of their mean size (0.29 eV without RPBE)", "signs": "agree"}, "desorption": {"about": "Whole, by detailed balance with an ideal gas, assuming that every collision sticks with no barrier, on 15 sites a nm². It may react sooner. The adsorbate's atoms vibrate harmonically on a rigid slab, with imaginary modes and those under 50 cm⁻¹ raised to that, which understates the entropy of what is loosely bound.", "°C": [200, 300, 400], "rev-vdW-DF2_zero_point_change_on_adsorbing_eV": 0.04, "free_energy_of_adsorption_at_10_Pa_eV": {"rev-vdW-DF2": [0.66, 0.93, 1.21], "r²SCAN+rVV10": [0.54, 0.82, 1.1], "optB88-vdW": [0.57, 0.85, 1.13]}, "log10_rate_constant_per_s": {"rev-vdW-DF2": [10.9, 12.0, 12.8], "r²SCAN+rVV10": [9.6, 11.0, 12.0], "optB88-vdW": [10.0, 11.3, 12.2], "range": [1.3, 1.0, 0.8]}, "unbound_at_this_structure_or_too_weakly_bound_for_a_rate_in": ["RPBE"]}, "in_rev-vdW-DF2": {"bonded": "N to 1 Mo", "bonds_to_the_slab_Å": {"N5–Mo(s)": [2.61]}, "own_bonds_Å": {"C1–N5": 1.5, "N5–C6": 1.5, "N5–Si10": 1.75, "Si10–F11": 1.59, "Si10–F12": 1.58, "Si10–F13": 1.58}, "bader_charge_e": -0.06, "bader_charges_e": {"C1": 0.26, "N5": -1.41, "C6": 0.26, "Si10": 3.24, "F11": -0.84, "F12": -0.86, "F13": -0.86}, "work_function_eV": {"clean": 4.45, "with_it": 4.03}, "d_band_centre_of_the_bonded_atoms_when_clean_eV": -0.11, "largest_move_of_a_slab_atom_Å": 0.11, "wavenumbers_cm-1": "15 45 59 77 80 114 161 216 225 261 279 301 307 314 376 399 439 656 829 891 914 958 990 1075 1088 1143 1212 1384 1409 1421 1438 1439 1455 2910 2913 2981 2983 3018 3019", "poses_and_their_eV_above_it_on_the_structures_mesh": [["N to 1 Mo", 0.0], ["N to 1 Mo", 0.03], ["F to 1 Mo", 0.08]], "structure_Å": "C1 0.00 0.00 3.10; H2 0.18 1.00 2.67; H3 0.81 -0.67 2.77; H4 0.01 0.08 4.20; N5 -1.32 -0.51 2.61; C6 -2.38 0.43 3.10; H7 -2.19 1.43 2.67; H8 -3.37 0.10 2.77; H9 -2.36 0.51 4.20; Si10 -1.61 -2.07 3.34; F11 -1.58 -1.90 4.93; F12 -0.47 -3.11 3.01; F13 -3.05 -2.64 3.01; Mo(s) -1.35 -0.65 0.00"}, "run_times": ["a search for a fragment's poses with the learned potential PET-MAD (97 atoms): 933 s on 16 vCPUs (Intel Xeon).", "relaxations with a learned potential, and not DFT (97 atoms): 36 s on one shared H100.", "rev-vdW-DF2 relaxation of a slab, 6 runs (84 to 97 atoms): 23 to 427 s each on 16 vCPUs (AMD EPYC, Intel Xeon).", "rev-vdW-DF2 single point on a slab, with a search for lower electronic states, 3 runs (84 to 97 atoms): 23 to 350 s each on 16 vCPUs (AMD EPYC).", "r²SCAN+rVV10 single point on a slab, with a search for lower electronic states, 2 runs (84 to 97 atoms): 89 to 220 s each on 16 vCPUs (AMD EPYC, Intel Xeon).", "optB88-vdW single point on a slab, with a search for lower electronic states, 2 runs (84 to 97 atoms): 34 to 84 s each on 16 vCPUs (AMD EPYC, Intel Xeon).", "RPBE single point on a slab, with a search for lower electronic states, 2 runs (84 to 97 atoms): 37 to 62 s each on 16 vCPUs (AMD EPYC, Intel Xeon).", "rev-vdW-DF2 force constants of an adsorbate by finite differences in the DFT code, 3 runs (97 atoms): 271 to 895 s each on 16 vCPUs (AMD EPYC, Intel Xeon)."]}